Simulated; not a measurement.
{"formula": "YMgFe", "space_group": "C2/m", "property": "magnetic ground state among collinear orders", "method": {"name": "r²SCAN", "program": "dft", "known_error": "On metals of V to Ni other than oxides and halides in our tests, it told rightly whether a magnet has a net moment or is an antiferromagnet in 82 of 96, made strong magnets' net moments 14% too large on average, and gave moments to 13 of 22 that have no magnetic order. Its competing phases and elements may have used any of our builds. Put on one zero, their energies agreed within 0.13 meV per atom in nine of ten, but about one magnetic run in fifty ended in another state."}, "notes": ["The moments are spins alone, and a site's is that within a sphere whose radius is about 0.4 of its atom's shortest bond.", "Moments that are too large can reverse the polarisation's sign, as they do in iron.", "r²SCAN puts the magnetic metals Cr, Fe and Co too low in energy beside many of their compounds, so one that has been made can seem unstable, most of all where that element is among its competing phases.", "In our tests r²SCAN made most magnetic metals' net moments too large, a few by over half. A weak moment can be several times too large, and even a large one may not be real."], "caution": "Some of these results are doubtful; see the notes after them.", "values": {"magnetic_order": "ferromagnetic", "kind_of_order_is_decided_in_this_method": true, "net_moment_μB_per_formula_unit": 1.95, "magnetisation_T": 0.34, "site_moments_μB": {"Y": -0.19, "Fe": 2.48}, "spin_polarisation_at_fermi_level_percent": -30, "list_of_orders": [{"order": "parallel spins", "energy_meV_per_magnetic_atom": 0}, {"order": "spins opposed in none of the Fe–Fe pairs at 2.36 Å, none at 4.61 Å and half at 6.36 Å", "energy_meV_per_magnetic_atom": 16.0}, {"order": "spins opposed in none of the Fe–Fe pairs at 2.36 Å, all at 4.61 Å and none at 6.36 Å", "energy_meV_per_magnetic_atom": 25}, {"order": "spins opposed in none of the Fe–Fe pairs at 2.36 Å, all at 4.61 Å and all at 6.36 Å", "energy_meV_per_magnetic_atom": 42}, {"order": "spins opposed in all of the Fe–Fe pairs at 2.36 Å, none at 4.61 Å and all at 6.36 Å", "energy_meV_per_magnetic_atom": 302}]}, "structure": {"cell": {"a": 13.077, "b": 3.782, "c": 5.483, "beta": 98.05}, "sites": [["Y", "4i", 0.1343, 0, 0.3292], ["Mg", "4i", 0.4182, 0, 0.1924], ["Fe", "4i", 0.2301, 0, 0.8738]], "relaxed_in": "r²SCAN", "starting_structure": "a calculated one from the Alexandria database"}, "ground_state": {"method": "r²SCAN", "program": "dft", "energy_above_hull_meV_per_atom": 157}, "notes_on_the_results": {"notes": ["By their coarse meshes of k-points, the list's energies can be several meV off.", "The polarisation is averaged over about 0.1 eV, and is negative since it favours the minority spin.", "This is the lowest state found from 19 collinear starts. The list's distances and energies, per Fe, are from rougher runs with fewer k-points, on the structure relaxed from parallel spins. With the two compared states relaxed and with the full k-points, the best other state (spins opposed in none of the pairs at 2.36 Å, all at 4.61 Å and none at 6.36 Å) lies 12.0 meV per Fe higher. The list leaves out further states, from +50 up.", "The best other state, which lay at +25 meV per Fe in the rougher runs, has relaxed into a structure that differs from the ground state's by a strain of up to 3.3% and shifts of up to 0.08 Å. A start with parallel spins that is relaxed from there reaches no clearly lower form."]}}